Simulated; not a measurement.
{"formula": "PbSe", "space_group": "Fm-3m", "property": "the optical frequencies, with the atoms that move in each", "method": {"name": "lattice dynamics at Γ, starting from the crystal as relaxed in optB86b-vdW", "program": "VASP 6.6.1", "run_in": "optB86b-vdW", "as_run": ["VASP calculated the vibrations at Γ from displacements in optB86b-vdW, for the relaxed crystal."], "in_general": "The harmonic frequencies at the zone centre of the primitive cell are calculated in the ground state's own method and magnetic order, for a metal or an insulator. They leave out the longitudinal shift, anharmonicity and the rest of the zone, so they can't show that a crystal is stable. Against 15 or more crystals' measurements, r²SCAN's and HSE06's highest frequency was typically 2 or 3% off, more if soft. Our DFT code gives the force constants, or VASP the forces on displaced atoms, from which our own scripts take them. The scripts impose the crystal's symmetry and the acoustic sum rule, and find the modes."}, "notes": ["VASP calculated the vibrations at Γ from displacements in optB86b-vdW, for the relaxed crystal."], "structure": {"cell": {"a": 6.154}, "sites": [["Pb", "4a", 0, 0, 0], ["Se", "4b", 0.5, 0.5, 0.5]], "relaxed_in": "optB86b-vdW", "starting_structure": "a measured one from the Crystallography Open Database"}, "values": {"lowest_optical_vibration_at_Γ_in_cm⁻¹": 50, "highest_vibration_at_Γ_without_the_longitudinal_shift_in_cm⁻¹": 50}, "notes_on_the_results": {"notes": ["Optical vibrations at Γ in cm⁻¹: 50 (×3). Its kinetic energy is 72% Se and 28% Pb. In a polar crystal these are the transverse frequencies.", "Each element's frequency in cm⁻¹, if one of its atoms moved in every primitive cell, all in step, with the other atoms held, as a root mean square over sites and directions: Pb 26 and Se 43. The root mean square of all the frequencies at Γ, with the three acoustic ones as zero, is 36 cm⁻¹."]}, "run_times": {"this_calculation": ["VASP, optB86b-vdW forces in one displaced cell for Γ phonons, 4 runs (2 atoms): from 40 s to 2.5 min (both of those: 9×9×9 k-mesh) on 16 vCPUs (AMD EPYC), summing to 4.9 min."]}}